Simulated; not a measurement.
{"formula": "SrCo6O11", "space_group": "P6_3/mmc", "property": "a calculation that gave no result", "of": {"calculation": "the electrons' response", "settings": {"functional": "hse06"}}, "method": {"name": "the electrons' response in HSE06, for the crystal as relaxed in r²SCAN+U (U = 2.3 eV on Co)", "program": "dft"}, "notes": ["The remaining notes are on the crystal's structure and ground state.", "In our tests on oxides, the gap in r²SCAN with a U missed measured ones by 0.5 eV on average, and was about as often too wide as too narrow.", "r²SCAN+U can choose the wrong magnetic order, or give one to a crystal that really has none."], "structure": {"cell": {"a": 5.594, "c": 12.728}, "sites": [["Sr", "2c", "1/3", "2/3", 0.25], ["Co", "2d", "1/3", "2/3", 0.75], ["Co", "4e", 0, 0, 0.1498], ["Co", "6g", 0.5, 0, 0], ["O", "4f", "1/3", "2/3", 0.5781], ["O", "6h", 0.8574, 0.7148, 0.25], ["O", "12k", 0.176, 0.352, 0.0781]], "relaxed_in": "r²SCAN+U (U = 2.3 eV on Co)", "starting_structure": "a calculated one from the Materials Project"}, "ground_state": {"method": "r²SCAN+U", "program": "dft", "energy_above_hull_meV_per_atom": 40, "magnetic_order": "antiferromagnetic", "kind_of_order_is_decided_in_this_method": false}, "notes_on_the_results": {"notes": ["This cell's response would need more memory than we allow.", "The remaining notes are on the crystal's structure and ground state.", "Another structure of this formula, one from the Materials Project in space group P6_3/mmc, which starts out like the crystal and relaxes to a lower minimum, lies 15 meV per atom below the crystal."]}, "run_times": {"this_calculation": ["HSE06 single point, with its SCF unconverged (72 atoms, 12 k-points, spin-polarised): 19 min on 16 vCPUs (AMD EPYC).", "HSE06 single point (72 atoms, 12 k-points, spin-polarised): 2.8 h on 16 vCPUs (AMD EPYC).", "HSE06 DFPT permittivity and Born charges with their ground state, with its SCF unconverged (72 atoms, 12 k-points, spin-polarised): 12 min on 32 vCPUs (AMD EPYC).", "HSE06 DFPT permittivity and Born charges with their ground state, out of memory (72 atoms, 12 k-points, spin-polarised): 76 min on 32 vCPUs (AMD EPYC).", "Together these used 97 vCPU-hours."]}}